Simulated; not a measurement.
{"formula": "Y4Zn", "space_group": "C2/m", "property": "a calculation that gave no result", "of": {"calculation": "magnetocrystalline anisotropy", "settings": {"functional": "r2SCAN", "self-consistent": false}}, "method": {"name": "magnetocrystalline anisotropy, for the crystal as relaxed in r²SCAN", "program": "dft"}, "notes": ["The remaining notes are on the crystal's structure and ground state.", "The crystal's structure is within 0.1 Å of space group I4/m."], "caution": "The crystal's structure or ground state is in some doubt; see the notes after the results.", "structure": {"cell": {"a": 12.68, "b": 3.616, "c": 8.963, "beta": 134.67}, "sites": [["Y", "4i", 0.0782, 0, 0.3429], ["Y", "4i", 0.2623, 0, 0.1857], ["Zn", "2b", 0, 0.5, 0]], "relaxed_in": "r²SCAN", "starting_structure": "a calculated one from the Alexandria database"}, "ground_state": {"method": "r²SCAN", "program": "dft", "energy_above_hull_meV_per_atom": 26, "magnetic_order": "antiferromagnetic"}, "notes_on_the_results": {"notes": ["The anisotropy is not settled, since the spins' response to spin–orbit coupling could not be solved.", "The remaining notes are on the crystal's structure and ground state.", "The crystal's relaxation began in space group C2/m with 10 atoms in the primitive cell, and ended within 0.03 Å of a smaller cell in that group.", "DFT often gives a metal weak moments that the real one lacks, so this one's may not be real."]}, "run_times": {"this_calculation": ["r²SCAN single point with force-theorem magnetic anisotropy, stopped by an error (10 atoms, 150 k-points, spin-polarised): 88 s on 16 vCPUs (AMD EPYC)."]}}